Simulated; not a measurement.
{"formula": "CuGaTe2", "space_group": "R3m", "property": "Seebeck coefficient against doping and temperature", "of": {"carriers": "holes"}, "method": {"name": "Boltzmann equation at a constant relaxation time, on HSE06's bands with spin–orbit coupling, as our own script fitted them to its levels and r²SCAN's", "program": "The DFT code and BoltzTraP2 26.3.1", "known_error": "In our tests on five undoped semimetals at 300 K, it had the wrong sign in two, and missed the measured coefficients by 8 to 79 μV/K, while it gave another, Fe₂VAl, a false gap of about 1 eV. In later tests with the DFT code on ScAs and WSi₂, whose bands overlap by over 1 eV, it had the right signs, and missed their small coefficients by up to 7 μV/K. Our only test on a doped crystal whose bands overlap by over 0.1 eV in r²SCAN was Cu₃SbSe₄, which is really a semiconductor, and there it missed measured coefficients by up to 370 μV/K."}, "notes": ["BoltzTraP2 interpolated the bands from 637 k-points that symmetry leaves distinct, and misses further points near the edges by about 3 meV.", "Each mass is that of one parabolic band with as many holes and the same conductivity or Seebeck coefficient. Those are of the holes alone, and count the undoped crystal's own among them.", "The values without an axis are for grains of all orientations side by side.", "While one sign of carrier conducts, the coefficient depends on how the relaxation time changes with energy, and not on its length. The second set of values has scattering in proportion to the density of states, which in doped crystals missed measurements by more, nearly always falling short, and sometimes had the wrong sign. Among undoped semimetals it had the measured sign in CoSi, NbP, NbAs, TaAs and ScAs, but on r²SCAN's bands not in Fe₂VAl.", "Doping only moves the Fermi level in the static crystal's bands, which is crude at 10²¹ per cm³. Phonon drag and polarons are left out, and whether the crystal can be so doped or so heated isn't calculated.", "The remaining notes are on the crystal's structure and ground state.", "r²SCAN+rVV10 puts Cu's and Ag's filled d levels too high, so such a compound's gap is typically 0.6 to 1.1 eV too narrow, and can close."], "caution": "Some of these results are doubtful; see the notes after them.", "structure": {"cell": {"a": 4.258, "c": 20.685}, "sites": [["Cu", "3a", 0, 0, 0], ["Ga", "3a", 0, 0, 0.4849], ["Te", "3a", 0, 0, 0.3617], ["Te", "3a", 0, 0, 0.8743]], "relaxed_in": "r²SCAN+rVV10", "starting_structure": "a calculated one from the Materials Project"}, "values": {"net_doping_per_cm3": [1e+18, 1e+19, 1e+20, 1e+21], "seebeck_coefficient_microvolt_per_K": {"300 K": [-42, -19, 73, 14], "600 K": [-61, -50, 49, 33], "900 K": [-65, -59, 3, 54]}, "seebeck_coefficient_with_scattering_by_density_of_states_microvolt_per_K": {"300 K": [-8, 1, 21, -19], "600 K": [-28, -22, 22, -9], "900 K": [-32, -29, 5, 6]}, "seebeck_coefficient_by_axis_microvolt_per_K": {"a": {"300 K": [-43, -17, 90, 13], "600 K": [-47, -34, 75, 31], "900 K": [-43, -36, 32, 54]}, "c": {"300 K": [-40, -24, 32, 32], "600 K": [-94, -88, -30, 49], "900 K": [-127, -125, -96, 55]}}, "conductivity_over_relaxation_time_1e18_per_ohm_m_s": {"300 K": [4.7, 4.6, 8.1, 51], "600 K": [9.8, 9.6, 10, 50], "900 K": [16, 16, 15, 48]}, "conductivity_over_relaxation_time_by_axis_1e18_per_ohm_m_s": {"a": {"300 K": [4.5, 4.4, 8.5, 71], "600 K": [10, 10, 12, 69], "900 K": [18, 18, 18, 66]}, "c": {"300 K": [5.3, 5.2, 7.2, 12], "600 K": [8.9, 8.6, 7.5, 12], "900 K": [13, 12, 10, 12]}}, "undoped_seebeck_coefficient_microvolt_per_K": {"300 K": -44, "600 K": -62, "900 K": -66}, "undoped_seebeck_coefficient_with_scattering_by_density_of_states_microvolt_per_K": {"300 K": -9, "600 K": -28, "900 K": -33}, "undoped_seebeck_coefficient_by_axis_microvolt_per_K": {"a": {"300 K": -46, "600 K": -48, "900 K": -44}, "c": {"300 K": -42, "600 K": -95, "900 K": -127}}, "undoped_conductivity_over_relaxation_time_1e18_per_ohm_m_s": {"300 K": 4.8, "600 K": 9.8, "900 K": 16}, "undoped_conductivity_over_relaxation_time_by_axis_1e18_per_ohm_m_s": {"a": {"300 K": 4.5, "600 K": 10, "900 K": 18}, "c": {"300 K": 5.3, "600 K": 8.9, "900 K": 13}}, "undoped_carriers_of_each_sign_per_cm3": {"300 K": 2.2e+19, "600 K": 5.3e+19, "900 K": 9.5e+19}, "fermi_level_below_the_valence_band_top_eV": {"300 K": [0.04, 0.05, 0.12, 0.47], "600 K": [0.04, 0.05, 0.11, 0.46], "900 K": [0.05, 0.05, 0.1, 0.44]}, "conductivity_mass_in_electron_masses": {"300 K": [0.29, 0.3, 0.36, 0.55], "600 K": [0.37, 0.37, 0.4, 0.57], "900 K": [0.43, 0.43, 0.45, 0.59]}, "seebeck_mass_in_electron_masses": {"300 K": [0.53, 0.54, 0.63, 0.47], "600 K": [0.64, 0.64, 0.68, 0.55], "900 K": [0.68, 0.68, 0.69, 0.62]}, "highest_power_factor_over_relaxation_time_1e10_W_per_m_K2_s": {"300 K": 5.1, "600 K": 13, "900 K": 18}, "doping_at_that_power_factor_per_cm3": {"300 K": 2e+20, "600 K": 4e+20, "900 K": 5e+20}, "seebeck_coefficient_at_that_power_factor_microvolt_per_K": {"300 K": 65, "600 K": 76, "900 K": 76}, "overlap_of_these_bands_eV": 0.06}, "ground_state": {"method": "r²SCAN+rVV10", "program": "dft", "energy_above_hull_meV_per_atom": 61, "magnetic_order": "none"}, "notes_on_the_results": {"notes": ["The bands are r²SCAN's, corrected by a fit to HSE06's own levels at 86 k-points. Near the edges the fit misses a point that is left out of it by about 28 meV, on average.", "The bands have an overlap of 0.06 eV, against an overlap of 0.31 eV in r²SCAN with spin–orbit coupling. A narrow gap or an overlap can change much with the method, and these results with it.", "Within 0.3 eV of their top, the valence bands have maxima at a point near k = (0, 0.02, 0.54) (2 valleys). Here k is in the reciprocal axes of the conventional cell. Near the valence band's top the fit misses one of HSE06's own levels by 71 meV, so a valley there may be only the fit's, and the holes' masses and coefficients may be well off. Near the conduction band's bottom the fit misses one of HSE06's own levels by 72 meV. Valleys with a barrier of under 15 meV between them count as one.", "If the real crystal has a gap, even HSE06 may leave it too narrow or closed, since the structure was relaxed without one, which can move the bonds that set it.", "The undoped crystal's own electrons and holes change the coefficient by 10 μV/K or more up to 10²⁰ per cm³ at 300 K, up to 10²⁰ at 600 K and up to 10²⁰ at 900 K, and the second set's often at heavier doping and lower temperature too. Those values, of which some even have their sign reversed, hang on the overlap, and on giving electrons and holes the same relaxation time.", "The undoped values hang on the overlap, and the coefficient above all on the assumption that electrons and holes have the same relaxation time.", "The highest power factor is sought among the dopings of 10¹⁷ to 10²¹ per cm³ that give the coefficient the carriers' own sign, and leave the Fermi level within 0.5 eV of the overlap. At 300, 600 and 900 K its coefficient is under 100 μV/K in size, so the carriers' own conduction of heat would leave a poor thermoelectric.", "The remaining notes are on the crystal's structure and ground state.", "The crystal lies 61 meV per atom above another structure of this formula, a measured one (COD 1542204) in space group I-42d."]}, "run_times": {"this_property": ["r²SCAN single point, 2 runs (4 atoms): 5 s (108 k-points) and 26 s (2,048 k-points) on 4 vCPUs (Intel Xeon).", "r²SCAN single point with band energies, 2 runs (4 atoms, 500 k-points): 16 s (bands at 213 k-points) and 25 s (bands at 8 k-points) on 4 vCPUs (Intel Xeon).", "r²SCAN single point with band energies (4 atoms, 500 k-points, bands at 663 k-points): 13 s on 16 vCPUs (AMD EPYC).", "r²SCAN+SOC single point with band energies, 8 runs (4 atoms, 500 k-points): from 11 s (bands at 128 k-points) to 19 s (bands at 127 k-points) on 16 vCPUs (AMD EPYC), summing to 2.1 min.", "r²SCAN+SOC single point with band energies (4 atoms, 500 k-points, bands at 10 k-points): 24 s on 4 vCPUs (Intel Xeon).", "Gaussian-process model of a hybrid's correction to the bands, 5 runs: 2 to 3 s each on 4 vCPUs (Intel Xeon), summing to 11 s.", "HSE06+SOC single point with band energies, 4 runs (4 atoms, 64 k-points, light settings): from 66 s (bands at 22 k-points) to 90 s (bands at 18 k-points) on 16 vCPUs (AMD EPYC), summing to 5.2 min.", "BoltzTraP2, band interpolation and Boltzmann transport (4 atoms, 8 bands, 637 irreducible k-points): 28 s on 4 vCPUs (Intel Xeon).", "BoltzTraP2, band interpolation and search for valleys (4 atoms, 8 bands, 637 irreducible k-points): 28 s on 4 vCPUs (Intel Xeon).", "Together these used 2.2 vCPU-hours."]}}